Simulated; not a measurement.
{"material": "amorphous Al₃₇Si₃₄La₂₉ oxide", "nominal_atomic_percent": {"Al": 13.86, "La": 10.86, "O": 62.55, "Si": 12.73}, "how_its_cells_were_made": "The learned potential PET-MAD-S 1.6 cooled 6 melts of about 102 atoms (starting temperature 3900 to 4200 K) at 85 to 93 K/ps, with its pressure corrected to DFT's, to 45% of their starting temperature, and then to 300 K in a few ps. VASP, in r²SCAN+rVV10 without spin, then relaxed each glass's atoms and volume at 0 K. Springs kept the hot anions from pairing. So fast a quench leaves more disorder than a real glass has, and the composition may really crystallise or unmix.", "cell": "Number 3 of 6. One cell's values scatter about the glass's.", "atoms_in_the_cell": {"Al": 15, "La": 11, "O": 65, "Si": 13}, "structure": {"method": "A learned potential's quench, last relaxed in r²SCAN+rVV10 by our DFT code.", "cubic_cell_side_angstrom": 10.97, "positions_angstrom": {"Al": [[0.33, 8.54, 1.88], [10.65, 10.97, 3.26], [10.91, 2.41, 1.23], [1.36, 6.99, 6.75], [8.86, 9.98, 5.51], [1.72, 3.75, 3.28], [4.64, 1.96, 3.97], [10.13, 5.49, 1.86], [2.14, 4.41, 0.84], [4.24, 9.38, 10.25], [5.65, 4.46, 5.76], [1.04, 2.53, 9.4], [4.48, 7.3, 6.03], [10.7, 10.82, 10.41], [10.23, 1.22, 7.43]], "La": [[3.82, 4.83, 9.05], [8.63, 6.5, 7.01], [2.97, 6.67, 3.3], [7.13, 5.78, 3.28], [7.86, 2.18, 5.13], [8.08, 10.78, 1.84], [8.82, 7.65, 10.74], [2.18, 10.16, 5.65], [8.34, 3.93, 10.29], [2.46, 0.33, 1.35], [7.52, 10.59, 8.67]], "O": [[3.65, 3.44, 0.12], [1.43, 10.75, 3.38], [3.54, 0.01, 10.03], [2.66, 2.23, 8.83], [10.93, 10.71, 8.59], [3.24, 0.01, 7.39], [5.69, 8.96, 9.35], [0.61, 7.91, 3.67], [2.2, 4.92, 4.64], [7.63, 1.99, 8.86], [7.12, 6.61, 9.2], [7.34, 5.14, 5.69], [3.06, 2.59, 4.61], [7.81, 2.13, 0.8], [5.61, 3.36, 4.38], [5.89, 3.89, 9.25], [0.39, 2.91, 4.08], [1.05, 5.15, 2.18], [1.23, 8.5, 7.66], [5.04, 6.04, 4.96], [1.61, 2.76, 1.72], [4.22, 1.88, 2.21], [10.82, 6.68, 5.87], [3.98, 4.26, 6.64], [5.18, 7.21, 2.33], [8.91, 8.15, 4.89], [4.75, 8.89, 5.36], [9.28, 0.26, 4.31], [0.61, 1.07, 6.18], [3.14, 8.12, 9.93], [7.06, 8.33, 7.27], [4.6, 0.33, 4.61], [0.83, 6.9, 10.18], [10.15, 3.91, 0.87], [2.96, 5.89, 0.2], [8.11, 3.61, 3.11], [8.79, 0.3, 6.96], [4.54, 9.53, 1.02], [10.54, 9.6, 6.19], [6.06, 9.59, 3.16], [2.05, 7.97, 1.46], [10.46, 2.4, 8.71], [5.96, 3.78, 1.61], [7.06, 8.67, 1.04], [4.86, 6.9, 7.74], [9.95, 9.53, 2.47], [9.93, 5.49, 9.04], [1.24, 4.24, 10.05], [1.44, 3.44, 6.53], [10.41, 7.16, 1.26], [2.73, 7.4, 5.75], [6.29, 3.01, 6.81], [9.81, 2.76, 6.25], [9.56, 8.46, 8.44], [9.63, 6.03, 3.56], [7.04, 10.42, 5.4], [1.54, 5.74, 7.98], [0.69, 9.8, 0.49], [5.19, 1.33, 8.56], [3.43, 4.38, 2.4], [8.98, 10.43, 10.54], [6.69, 1.45, 3.03], [10.19, 1.1, 1.99], [0.63, 1.42, 10.77], [8.34, 5.67, 1.09]], "Si": [[2.77, 3.81, 5.68], [2.21, 7.32, 10.94], [10.78, 9.26, 7.76], [5.66, 8.66, 1.85], [5.66, 10.05, 4.69], [0.33, 2.6, 5.65], [10.26, 7.28, 4.42], [6.15, 7.67, 8.42], [0.55, 5.58, 9.27], [6.23, 2.59, 8.35], [7.16, 2.74, 2.15], [3.6, 0.9, 8.65], [4.38, 3.36, 1.55]]}}, "density": {"method": "The volume that VASP's r²SCAN+rVV10 gave after the learned potential's quench.", "known_error": "It was 4% from the measured density (root mean square) in 45 oxide glasses and dense films.", "g_per_cm3": 4.2}, "thermal_conductivity": {"method": "Calculated by the harmonic theory of Allen and Feldman, in r²SCAN+rVV10 without spin, by our plane-wave PAW DFT code. That relaxed the cell's atoms again at its volume, to 0.003 eV/Å, and found its force constants by perturbation theory, at 500 eV and Γ. They were interpolated to 4×4×4 wavevectors, with the long-ranged forces of the Born charges. A mode's diffusivity sums its couplings to the others by the heat flux, and we gave that sum's delta function a Gaussian's standard deviation of 1.3 meV, which is four spacings of the lower half of the modes. The modes have Bose–Einstein statistics, and the structure is frozen at every temperature. Anharmonicity, the long free paths of sound waves, any electrons' heat and a film's interfaces are left out.", "known_error": "It usually reads low, and it failed its check on films. For about 55 bulk oxide glasses at room temperature, it gave a median 0.8 of the measured value, and 0.65 to 1.1 for eight in ten. About a quarter of those were measured as diffusivities, which we multiplied by our own heat capacities. For 19 oxide and nitride films the median was 0.8 too, but that range was 0.5 to 1.6, and it predicted the changes between one laboratory's films no better than assuming none. In–Zn and In–Ga–Zn oxides read 0.45 to 0.75, and no oxide of Hf or Zr could be checked. Other temperatures are nearly unchecked, and the cold values can be much lower still, as Si₃N₄'s was at 100 K.", "at_300_k_w_per_m_k": 0.856, "along_x_y_and_z_at_300_k_w_per_m_k": [0.783, 0.9, 0.885], "by_temperature_w_per_m_k": {"100 K": 0.413, "150 K": 0.584, "200 K": 0.706, "250 K": 0.793, "300 K": 0.856, "400 K": 0.938, "500 K": 0.987, "600 K": 1.02}}, "dielectric_response": {"method": "Perturbation theory in r²SCAN+rVV10 by our DFT code, on a shifted 2×2×2 mesh, with the ions' part from the harmonic modes at Γ. One soft mode can dominate that part in a cell.", "known_error": "These weren't themselves checked against measurements. In 356 oxide cells both constants were a median 2% above those of a method in VASP, whose static constant erred by about 25% against measured oxides. That one was 1.6 to 1.8 times too high for five of nine films with much La or Zr, and only 0.4 to 0.6 of the four highest measured constants, those of Nb₂O₅, SrTa₂O₆, LaLuO₃ and a bismuth borate.", "electronic_dielectric_constant": 3.14, "static_dielectric_constant": 13.0, "mean_born_charges_e": {"Al": 2.79, "La": 4.03, "O": -1.96, "Si": 3.17}}, "run_times": ["r²SCAN+rVV10 relaxation, perturbation theory with a field and Allen–Feldman sums in our DFT code (104 atoms): 405 s on 16 vCPUs (AMD EPYC)."]}